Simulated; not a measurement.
{"formula": "MgAlVO4", "space_group": "Imma", "property": "band gap", "method": {"name": "HSE06, without phonons or spin–orbit coupling", "program": "dft", "known_error": "In our tests on seven magnetic oxides of Ti or V, HSE06's gap was 0.9 to 2.2 eV wider than the measured one."}, "notes": ["Whether the gap is direct is judged in the zone of the magnetic cell, which is twice as large as the crystal's primitive cell and folds its bands.", "Excitations within a partly filled d shell can absorb light far below this gap.", "The remaining notes are on the crystal's structure and ground state.", "r²SCAN+U can choose the wrong magnetic order, or give one to a crystal that really has none."], "values": {"band_gap_eV": 3.0, "gap_type": "indirect", "least_direct_gap_eV": 3.16, "sizes_of_the_largest_moments_within_atomic_spheres_μB": {"V": 1.51}}, "structure": {"cell": {"a": 5.832, "b": 5.8, "c": 8.196}, "sites": [["Mg", "4c", 0.25, 0.25, 0.25], ["Al", "4e", 0, 0.25, 0.6307], ["V", "4a", 0, 0, 0], ["O", "8h", 0, 0.0009, 0.2417], ["O", "8i", 0.2488, 0.25, 0.9982]], "relaxed_in": "r²SCAN+U (U = 1 eV on V)", "starting_structure": "a calculated one from the Alexandria database"}, "ground_state": {"method": "r²SCAN+U", "program": "dft", "energy_above_hull_meV_per_atom": 27, "band_gap_eV": 1.43, "magnetic_order": "antiferromagnetic"}, "run_times": {"this_property": ["HSE06 single point with band energies (28 atoms, 24 k-points, bands at 4 k-points, spin-polarised): 71 s on 16 vCPUs (AMD EPYC)."]}}